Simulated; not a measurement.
{"formula": "RaLaF5", "space_group": "C2/c", "property": "spin–orbit splittings at the band edges", "method": {"name": "r²SCAN with spin–orbit coupling", "program": "dft", "known_error": "In our tests on 11 semiconductors with no atom heavier than tellurium, r²SCAN's split-off energies were typically 5% under the measured ones (in Carrier and Wei, arXiv:cond-mat/0403409), while its gaps are usually too narrow, and its spin splittings have had only one test against measurement (Sakano et al., arXiv:1205.3005)."}, "notes": ["The bands, and so the gap, were made self-consistent with spin–orbit coupling, with no atom moved.", "The crystal has an inversion, which with time reversal keeps every level twofold, so no band's spins are split.", "Coordinates of k are in the reciprocal axes of the conventional cell.", "The remaining notes are on the crystal's structure and ground state.", "Nearly all the compounds of Ra from which the hull is built are copies of like elements' compounds, so a missing competing phase is likelier than usual.", "The gap of a halide in r²SCAN is typically 25 to 35% too narrow, by our tests.", "With spin–orbit coupling a gap in r²SCAN is usually too narrow, so it needn't be nearer the real one than the gap without."], "values": {"r²SCAN_gap_without_the_coupling_eV": 7.46, "r²SCAN_gap_with_the_coupling_eV": 7.35, "valence_top_at": "Γ", "conduction_bottom_at": "near k = (0.46, 0.04, 0)", "valence_spin_splitting_meV": 0, "valence_spin_splitting_coefficient_α_eV_Å": 0, "conduction_spin_splitting_meV": 0, "conduction_spin_splitting_coefficient_α_eV_Å": 0}, "structure": {"cell": {"a": 4.602, "b": 17.012, "c": 6.199, "beta": 92.52}, "sites": [["Ra", "4e", 0, 0.1755, 0.25], ["La", "4e", 0, 0.4252, 0.25], ["F", "4e", 0, 0.8773, 0.25], ["F", "8f", 0.0105, 0.3132, 0.0063], ["F", "8f", 0.2286, 0.4622, 0.5974]], "relaxed_in": "r²SCAN", "starting_structure": "a guess, made by putting other elements into another crystal's structure, with its cell estimated from like compounds, by learned potentials and a fit to DFT's volumes"}, "ground_state": {"method": "r²SCAN", "program": "dft", "energy_above_hull_meV_per_atom": 4, "magnetic_order": "none"}, "notes_on_the_results": {"notes": ["Without the coupling, neither edge is a threefold level that lies clear of the other bands, so no split-off energy is given."]}, "run_times": {"this_property": ["r²SCAN+SOC single point with band energies (14 atoms, 40 k-points, with a search for the band edges over many further k-points): 3.1 min on 16 vCPUs (AMD EPYC)."]}}